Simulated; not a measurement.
{"formula": "Cu2ZnSiTe4", "space_group": "I-42m", "property": "self-trapping of a carrier as a small polaron", "of": {"carrier": "electron"}, "method": {"name": "r²SCAN+rVV10 supercell at one k-point, searched from several distortions in PBEsol, with the carrier's self-interaction avoided by taking its energy from an orbital of the distorted, neutral cell and its forces from a run with a twentieth of it", "program": "VASP 6.6.1, with our DFT code for the permittivities", "known_error": "In 34 cases in oxides and halides, of which only three were free holes, it agreed with measurement on whether a carrier traps itself."}, "notes": ["A starting distortion around a single atom was calculated for Si and Cu, and for no other element.", "The values leave out spin–orbit coupling.", "The remaining notes are on the crystal's structure and ground state.", "r²SCAN+rVV10 puts Cu's and Ag's filled d levels too high, so such a compound's gap is typically 0.6 to 1.1 eV too narrow, and can close.", "With spin–orbit coupling a gap in r²SCAN+rVV10 is usually too narrow, so it needn't be nearer the real one than the gap without."], "structure": {"cell": {"a": 5.947, "c": 11.842}, "sites": [["Cu", "4d", 0, 0.5, 0.25], ["Zn", "2a", 0, 0, 0], ["Si", "2b", 0, 0, 0.5], ["Te", "8i", 0.2422, 0.2422, 0.3703]], "relaxed_in": "r²SCAN+rVV10", "starting_structure": "a calculated one from the Materials Project"}, "values": {"trapping_energy_eV": 0.0}, "ground_state": {"method": "r²SCAN+rVV10", "program": "our DFT code", "energy_above_hull_meV_per_atom": 11, "magnetic_order": "none"}, "notes_on_the_results": {"notes": ["The supercell has 48 atoms, and its images lie 11.1 Å apart. In that cell, at one mean-value k-point, away from Γ, VASP relaxed two starting distortions with PBEsol, in which none bound the electron, and then the likeliest of them with r²SCAN+rVV10. In r²SCAN+rVV10, at that k-point, the undistorted cell's lowest empty orbital is 58% on Te, 26% on Si, 8% on Cu and 7% on Zn, counting only what lies within spheres about the atoms, which would miss much of it if it is s-like.", "No self-trapped electron was found. From the likeliest starting structure it spread too far to count as localised in both functionals, even when the forces that it exerts on the atoms were artificially increased. So the trapping energy is given as 0. A large polaron, wider than the cell, isn't ruled out."]}, "run_times": {"this_property": ["Our DFT code, r²SCAN single point, 2 runs (8 atoms): 11 s (200 k-points) and 14 s (75 k-points) on 4 vCPUs (Intel Xeon).", "Our DFT code, r²SCAN single point with band energies, 2 runs (8 atoms, 147 k-points): 11 s (bands at 7 k-points) and 24 s (bands at 70 k-points) on 4 vCPUs (Intel Xeon 6975P-C).", "Our DFT code, r²SCAN DFPT Γ-point phonons, permittivity and Born charges with their ground state (8 atoms, 200 k-points, further k-points of its own for the field's response): 5.5 min on 4 vCPUs (Intel Xeon Platinum 8488C).", "pydefect, finite-size charge corrections: 2 s on 4 vCPUs (Intel Xeon)."]}}